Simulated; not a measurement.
{"formula": "Ca3Y5S8", "space_group": "R-3m", "property": "relaxed structure and formation energy", "method": {"name": "r²SCAN", "program": "dft", "known_error": "On compounds other than oxides and halides in our tests, it missed measured formation enthalpies by 0.06 eV per atom and volumes by 1.6% on average. Its competing phases and elements may have used any of our builds. Put on one zero, their energies agreed within 0.13 meV per atom in nine of ten, but about one magnetic run in fifty ended in another state."}, "notes": ["A learned potential took the relaxation's first steps, and DFT finished it. No distortion of lower symmetry was looked for, except any that an order of spins or orbitals brings, so the crystal may be unstable against one.", "The hull is built from a list of measured and predicted phases of these elements, in the same method. Most of those were relaxed by a learned potential and then loosely by DFT, which in a few left the potential's cell as it was.", "In our tests the cohesive energies of 22 transition metals missed by 0.4 eV per atom on average, and a compound carries its elements' errors in proportion.", "The states at the Fermi level are averaged over about 0.1 eV.", "A label such as Y1 counts that element's sites, in the structure's order.", "The formation energy is relative to fcc Ca, hcp Y (ferromagnetic in r²SCAN, unlike the real metal; the moments lower that metal by about 40 meV per Y atom) and orthorhombic S₈.", "Our list of phases has no other structure of this formula, so none was compared."], "structure": {"cell": {"a": 7.866, "c": 19.38}, "sites": [["Ca", "9d", 0.5, 0, 0.5], ["Y", "3a", 0, 0, 0], ["Y", "3b", 0, 0, 0.5], ["Y", "9e", 0.5, 0, 0], ["S", "6c", 0, 0, 0.2515], ["S", "18h", 0.1661, 0.8339, 0.584]], "relaxed_in": "r²SCAN", "before_relaxation": {"source": "a calculated one from the Alexandria database", "space_group": "R-3m", "cell": {"a": 7.882, "c": 19.456}, "sites": [["Ca", "9d", 0.5, 0, 0.5], ["Y", "3a", 0, 0, 0], ["Y", "3b", 0, 0, 0.5], ["Y", "9e", 0.5, 0, 0], ["S", "6c", 0, 0, 0.2515], ["S", "18h", 0.1661, 0.8339, 0.5839]]}}, "values": {"formation_energy_eV_per_atom": -2.324, "energy_above_hull_meV_per_atom": 17, "cohesive_energy_eV_per_atom": 5.48, "band_gap_eV": 0.0, "states_at_fermi_level_per_eV_per_atom": 0.34, "unenhanced_sommerfeld_coefficient_mJ_per_K2_per_mol_of_atoms": 0.8, "density_g_per_cm3": 3.94, "volume_Å3_per_atom": 21.63, "magnetic_order": "none", "dimensions_of_bonding": 3, "is_polar": false, "nearest_neighbours_Å": {"Y–S": 2.77, "Ca–S": 2.8}, "neighbours": {"Ca": "6 S at 2.80 Å [CaS₆ octahedron]", "Y1": "6 S at 2.79 Å [YS₆ octahedron]", "Y2": "6 S at 2.79 Å [YS₆ octahedron]", "Y3": "6 S (2 at 2.77 and 4 at 2.78 Å) [YS₆ octahedron]", "S1": "3 Y at 2.77 Å and 3 Ca at 2.80 Å", "S2": "4 Y (2 at 2.78 and 2 at 2.79 Å) and 2 Ca at 2.80 Å"}, "shortest_distances_of_other_pairs_Å": {"Ca–Ca": 3.93, "Ca–Y": 3.93, "Y–Y": 3.93}, "lowest_mixture_of_other_formulas": [{"formula": "CaY2S3", "space_group": "P-3m1", "share_of_atoms": 0.938, "formation_energy_eV_per_atom": -2.333, "structure_is_by_analogy": true}, {"formula": "CaS", "space_group": "Fm-3m", "share_of_atoms": 0.062, "formation_energy_eV_per_atom": -2.461, "structure_is_from": "the Materials Project"}], "energy_above_that_mixture_meV_per_atom": 17}, "notes_on_the_results": {"notes": ["Through its 6 S, Ca shares edges with 4 Ca and 8 Y, and corners with 6 Y. Through their 6 S, Y1 and Y2 each share edges with 6 Ca and 6 Y, and corners with 6 Y (Y–S–Y 179°). Through its 6 S, Y3 shares edges with 4 Ca and 8 Y, and corners with 6 Ca.", "The relaxed crystal is itself among the listed phases, one from Alexandria.", "No lower state came from starting with parallel or opposed spins."]}, "run_times": {"relaxation_and_ground_state": ["The learned potential PET-MAD, first guess at the structure, which DFT may not use (16 atoms): 10 s on 4 vCPUs (Intel Xeon).", "r²SCAN single point, 2 runs (16 atoms): 9 s (98 k-points, light settings) and 12 s (3×3×3 k-mesh, spin-polarised) on 4 vCPUs (AMD EPYC).", "r²SCAN single point (16 atoms, 320 k-points): 9 s on 16 vCPUs (AMD EPYC).", "r²SCAN relaxation (16 atoms, 5×5×5 k-mesh, 4 steps): 10 s on 16 vCPUs (AMD EPYC).", "r²SCAN single point, 6 runs (16 atoms, 98 k-points, spin-polarised, light settings): 12 to 19 s each on 4 vCPUs (AMD EPYC), summing to 97 s.", "r²SCAN single point, 2 runs (16 atoms, 98 k-points, spin-polarised, light settings): 11 to 12 s each on 16 vCPUs (AMD EPYC).", "r²SCAN single point with band energies (16 atoms, 5×5×5 k-mesh, bands at 90 k-points): 15 s on 16 vCPUs (AMD EPYC).", "Together these used 24 vCPU-minutes."]}}